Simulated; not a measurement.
{"formula": "CoRu2O6", "space_group": "Cmmm", "property": "magnetic moments under pressure", "method": {"name": "r²SCAN+U (U = 2.3 eV on Co), from cells of slightly less and more volume with the shape and atoms relaxed, at 0 K", "program": "dft", "known_error": "In our tests of r²SCAN on three strongly magnetic metals, the net moment's fall with pressure was within 12% of the measured one in two of them, but three times too small in YFe₂, and in 29 crystals whose d ln m/d ln V was 1 or more, another meta-GGA found no magnetic order in half, and typically differed by a factor of two in the rest."}, "notes": ["The remaining notes are on the crystal's structure and ground state.", "r²SCAN+U can choose the wrong magnetic order, or give one to a crystal that really has none.", "With a U, an order of the d orbitals can distort a crystal far more than it really does."], "caution": "The crystal's structure or ground state is in some doubt; see the notes after the results.", "values": {"hydrostatic_bulk_modulus_GPa": 216}, "structure": {"cell": {"a": 6.42, "b": 6.423, "c": 9.083}, "sites": [["Co", "2a", 0, 0, 0], ["Co", "2c", 0.5, 0, 0.5], ["Ru", "4k", 0, 0, 0.331], ["Ru", "4l", 0, 0.5, 0.1692], ["O", "4g", 0.3104, 0, 0], ["O", "4j", 0, 0.1943, 0.5], ["O", "8n", 0, 0.203, 0.1761], ["O", "8o", 0.3002, 0, 0.3319]], "relaxed_in": "r²SCAN+U (U = 2.3 eV on Co)", "starting_structure": "a guess, made by putting other elements into another crystal's structure, and relaxing or resizing it with learned potentials"}, "ground_state": {"method": "r²SCAN+U", "program": "dft", "energy_above_hull_meV_per_atom": 14, "magnetic_order": "ferrimagnetic", "kind_of_order_is_decided_in_this_method": false}, "notes_on_the_results": {"notes": ["With 2% less and more volume (steps of 0.02 in ln V), and the shape and atoms relaxed, in the same magnetic order, the pressure changes by +4.50 and −4.14 GPa, which is a bulk modulus of 216 GPa. Each 1% of volume changes a by 0.42%, b by 0.41% and c by 0.17%.", "The integral of the spin density's size, which is 0.72 μB per atom, changes by −2.62% when squeezed and by +2.52% when stretched, so d ln m/d ln V is 1.29. The net moment changes by +0.027 and −0.027 μB per formula unit.", "The remaining notes are on the crystal's structure and ground state.", "The crystal's structure is within 0.1 Å of space group P4_2/mnm.", "The crystal's relaxation began in space group P4_2/mnm with 18 atoms in the primitive cell, and didn't keep that symmetry.", "The crystal lies 14 meV per atom above another structure of this formula, one built by analogy with a form of CoTa₂O₆, in space group P4_2/mnm too, with much the same sites.", "The magnetic order is undecided, since the states that were compared may fill their orbitals differently.", "An earlier run with moments ended about 14 meV per atom below the ground state that is given, in a state of the electrons that the final runs didn't find again. So the crystal's energy is probably too high by about that, and the differences between its magnetic orders are in doubt.", "The crystal comes out as a metal with its U, which suits insulators: a U favours moments, and an order of charges or orbitals that would open a gap can be missed.", "The ground state leaves out spin–orbit coupling, which is strong on Ru, and can change or remove the moments, and with them the order and any gap."]}, "run_times": {"this_property": ["r²SCAN+U relaxation in a fixed cell, 6 runs (18 atoms, 486 k-points, spin-polarised): from 39 s (3 steps) to 81 s (6 steps) on 16 vCPUs (AMD EPYC), summing to 6.0 min."]}}